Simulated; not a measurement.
{"material": "Pm-3m HfRu(111) on R-3m Pt₃Te₄(0001)", "family": "joints between two conductors", "design": {"substrate": "Pt3Te4", "film": "HfRu", "fit": 1}, "method": "One abrupt interface between two stoichiometric slabs in vacuum, at 0 K, with the film strained to the substrate. Indices are on the axes of each space group's standard setting. Each crystal was relaxed beforehand in r²SCAN+rVV10 in VASP. The learned potential PET-MAD ranked its faces and endings, and with D3 chose the arrangement, and but for magnetic metals and some other magnets set the film's thinning and inner displacements and each slab's far face, which DFT holds as they are. r²SCAN+rVV10 in our DFT code (PAW, 480 eV, dipole correction) relaxed up to 6 Å on each side of the interface, and the same atoms of each slab alone, for up to three pairs of endings. The values are those of the pair with the highest work of separation less the cost of its two cuts, which is the potential's less what the bare slabs gain in DFT.", "check_against_measurements": {"summary": "The works were compared with published values for 30 pairs. The 6 pairs of solid elements, whose values rest on estimated surface energies, were 0.27 J/m² off (root mean square), but the 24 of a metal on a carbide, nitride or boride, mostly measured as liquid drops and then raised by 28% (the median by which the solid metals' calculated surface energies exceed their liquids' measured surface tensions), were 1.3 J/m² too high on average, and their differences hardly beat predicting none (1.15 against 1.26 J/m²). The work functions of 41 faces, nearly all of elements, were 0.31 eV off, and 0.11 eV too low on average. Works between other compounds, and the distance, are unchecked. About a fifth of the library was added after this comparison: most of its magnets, ordered alloys and semimetals, every crystal of over 24 atoms, and those with Pr, Nd or a noble gas.", "properties": {"work of separation": {"bar": "missed, with an error in a change of 1.18 J/m², against a bar of 0.45 and 1.44 for predicting no change", "least_change_taken_as_resolved": "1.45 J/m²"}, "contact potential": {"bar": "missed, with an error in a change of 0.41 eV, against a bar of 0.30 and 0.82 for predicting no change", "least_change_taken_as_resolved": "0.45 eV"}}}, "warnings": ["Nothing tests how far the two crystals would react in time, or whether this interface could be grown. Other faces, endings or oxygen contents can give very different values."], "substrate": {"formula": "Pt3Te4", "space_group": "R-3m", "lattice_lengths_A": [3.997, 3.997, 36.232], "face": "(0001)", "cells_in_the_ending": 1, "outer_planes_before_relaxing": "Te, Pt at 1.2 Å, Pt at 2.7 Å", "on_the_relaxed_bare_face": "each element's outermost atom lies at a depth of 0.0 Å for Te and 1.2 Å for Pt", "bare_work_function_eV": 4.77}, "film": {"formula": "HfRu", "space_group": "Pm-3m", "lattice_lengths_A": [3.219, 3.219, 3.219], "face": "(111)", "cells_in_the_ending": 1, "outer_planes_before_relaxing": "Ru, Hf at 0.9 Å, Ru at 1.9 Å, Hf at 2.8 Å", "on_the_relaxed_bare_face": "each element's outermost atom lies at a depth of 0.0 Å for Ru and 0.7 Å for Hf", "note": "The lattice lengths are the unstrained crystal's, and the bare levels the strained film's.", "bare_work_function_eV": 4.22}, "fit": "3 cells of HfRu(111) on 4 of Pt₃Te₄(0001), with [11-2] along [1-210], in 55.3 Å² and 70 atoms; the film is strained by +1.4% and +1.4% in the plane and −1.0% along its normal", "values": {"work_of_separation_J_per_m2": 2.42, "shortest_distance_across_A": 2.6, "contact_potential_eV": -0.55}, "standard_errors": {"work_of_separation_J_per_m2": 0.1, "contact_potential_eV": 0.05, "shortest_distance_across_A": 0.01}, "definitions": {"work_of_separation_J_per_m2": "The energy to part the interface into two relaxed slabs, with the film still strained.", "shortest_distance_across_A": "The shortest distance between an atom of the substrate and one of the film.", "contact_potential_eV": "The film's work function less the substrate's, on the bare faces that join.", "standard_errors": "Rough allowances for tied endings, a field in a slab, charge in r²SCAN's bands or a semimetal's gap on the k-mesh. They aren't statistical, and leave out the method's own error."}, "search": ["the learned potential PET-MAD, with D3's dispersion, relaxed 32 placings of 4 pairs of endings, and has a work of separation of 2.41 J/m² for this one", "Pt₃Te₄ ends, before relaxing and in one cell of its face, in Te, Pt at 1.2 Å, Pt at 2.7 Å", "HfRu ends, before relaxing and in one cell of its face, in Ru, Hf at 0.9 Å, Ru at 1.9 Å, Hf at 2.8 Å"], "other_endings": ["in the same DFT with Pt₃Te₄ ending in Te, Pt at 1.4 Å, Te at 2.8 Å, which ranks 0.20 J/m² behind: contact potential −0.45 eV and work of separation 2.22 J/m², with a bare work function of 4.67 eV for Pt₃Te₄ and Ru–Te nearest across (its joined cell's furthest atom, of Te, moved 0.87 Å)", "in the same DFT with HfRu ending in Hf, Ru at 0.9 Å, Hf at 1.9 Å, Ru at 2.8 Å, which ranks 0.48 J/m² behind: contact potential −1.44 eV and work of separation 1.92 J/m², with a bare work function of 3.32 eV for HfRu and Ru–Te nearest across (its joined cell's furthest atom, of Te, moved 0.61 Å)", "another pair of endings ties with the first, in this ranking or in the potential's alone, so its values could have come first"], "bonding": "shortest distance across 2.60 Å (Ru–Te, the film's atom first); contacts within 1.17 times their covalent radii and 0.7 Å of both atoms' shortest: Ru–Te 12.6 per nm² at 2.60–2.91 Å, Hf–Te 10.8 per nm² at 3.02–3.28 Å", "structure": {"cell_A": [[7.994, 0.0, 0.0], [-3.997, 6.923, 0.0], [0.0, 0.0, 38.4]], "symbols": "Te Pt Te Te Pt Pt Te Te Pt Te Te Pt Pt Te Te Pt Te Te Pt Pt Te Te Pt Te Te Pt Pt Te Hf Ru Hf Ru Hf Ru Hf Ru Hf Ru Hf Ru Hf Ru Hf Ru Hf Ru Hf Ru Hf Ru Hf Ru Hf Ru Hf Ru Hf Ru Hf Ru Hf Ru Hf Ru Hf Ru Hf Ru Hf Ru", "substrate_atoms": 28, "positions_from_the_learned_potential_A": [[-0.01, 2.3, 7.67], [1.99, 1.15, 9.07], [1.99, 3.46, 10.46], [-0.0, 2.3, 13.18], [1.97, 1.18, 14.41], [0.04, 0.03, 15.87], [0.02, 2.29, 17.86], [-2.01, 5.76, 7.67], [-0.01, 4.61, 9.07], [-0.01, 6.92, 10.46], [-2.01, 5.77, 13.17], [-0.02, 4.58, 14.41], [6.0, 3.4, 15.88], [-1.94, 5.75, 16.98], [3.99, 2.3, 7.67], [5.98, 1.15, 9.07], [5.98, 3.46, 10.46], [4.0, 2.32, 13.17], [6.03, 1.16, 14.4], [-0.0, 6.92, 15.74], [3.96, 2.25, 16.99], [1.99, 5.76, 7.67], [3.99, 4.61, 9.07], [3.99, 6.92, 10.46], [2.0, 5.76, 13.18], [3.99, 4.61, 14.42], [1.94, 3.48, 15.89], [1.97, 5.83, 16.99], [-1.31, 4.59, 30.73], [-2.65, 6.9, 29.83], [0.02, 6.9, 29.08], [-1.31, 4.59, 28.11], [-2.65, 6.9, 27.19], [0.02, 6.9, 26.26], [-1.31, 4.6, 25.32], [-2.65, 6.9, 24.4], [0.02, 6.9, 23.44], [-1.31, 4.6, 22.56], [-2.65, 6.91, 21.61], [0.02, 6.9, 20.76], [-1.32, 4.62, 19.72], [1.25, 0.14, 19.05], [2.69, 6.9, 30.73], [5.35, 2.28, 29.83], [0.02, 2.28, 29.08], [2.68, 6.9, 28.11], [5.35, 2.29, 27.19], [0.02, 2.29, 26.26], [2.68, 6.9, 25.32], [5.35, 2.29, 24.4], [0.02, 2.29, 23.46], [2.68, 6.9, 22.56], [5.36, 2.29, 21.6], [0.02, 2.29, 20.77], [2.67, 6.88, 19.73], [5.55, 2.3, 19.04], [2.69, 2.29, 30.73], [1.35, 4.59, 29.83], [4.02, 4.59, 29.08], [2.68, 2.28, 28.11], [1.35, 4.59, 27.19], [4.02, 4.59, 26.26], [2.68, 2.29, 25.32], [1.35, 4.6, 24.4], [4.01, 4.59, 23.44], [2.69, 2.29, 22.56], [1.35, 4.58, 21.6], [4.02, 4.59, 20.75], [2.71, 2.28, 19.73], [1.27, 4.41, 19.04]], "relaxed_positions_A": [[-0.01, 2.3, 7.67], [1.99, 1.15, 9.07], [1.99, 3.46, 10.46], [0.02, 2.28, 13.22], [2.0, 1.17, 14.38], [0.06, 0.05, 15.9], [-0.02, 2.29, 17.85], [-2.01, 5.76, 7.67], [-0.01, 4.61, 9.07], [-0.01, 6.92, 10.46], [-1.99, 5.76, 13.15], [-0.0, 4.57, 14.37], [6.04, 3.38, 15.9], [-1.91, 5.74, 16.96], [3.99, 2.3, 7.67], [5.98, 1.15, 9.07], [5.98, 3.46, 10.46], [4.04, 2.3, 13.16], [6.04, 1.13, 14.39], [0.01, 6.9, 15.67], [3.95, 2.23, 16.96], [1.99, 5.76, 7.67], [3.99, 4.61, 9.07], [3.99, 6.92, 10.46], [2.04, 5.72, 13.13], [4.03, 4.6, 14.4], [1.96, 3.47, 15.87], [1.98, 5.82, 16.95], [-1.32, 4.61, 30.69], [-2.66, 6.91, 29.79], [0.01, 6.92, 29.04], [-1.32, 4.61, 28.07], [-2.66, 6.92, 27.15], [0.01, 6.92, 26.22], [-1.32, 4.61, 25.28], [-2.66, 6.92, 24.36], [0.01, 6.91, 23.42], [-1.32, 4.6, 22.53], [-2.66, 6.91, 21.59], [0.01, 6.91, 20.74], [-1.35, 4.62, 19.7], [1.23, 0.16, 19.03], [2.68, 6.92, 30.69], [5.34, 2.3, 29.79], [0.01, 2.3, 29.04], [2.67, 6.91, 28.07], [5.34, 2.3, 27.15], [0.01, 2.3, 26.22], [2.67, 6.92, 25.28], [5.34, 2.3, 24.36], [0.01, 2.3, 23.44], [2.66, 6.91, 22.53], [5.33, 2.3, 21.6], [-0.0, 2.29, 20.76], [2.66, 6.9, 19.7], [5.53, 2.31, 19.03], [2.68, 2.3, 30.69], [1.34, 4.61, 29.79], [4.01, 4.61, 29.04], [2.67, 2.3, 28.07], [1.34, 4.61, 27.15], [4.01, 4.61, 26.22], [2.67, 2.3, 25.28], [1.34, 4.61, 24.36], [4.0, 4.61, 23.42], [2.67, 2.29, 22.53], [1.34, 4.59, 21.59], [4.0, 4.6, 20.75], [2.69, 2.29, 19.71], [1.25, 4.41, 19.02]], "largest_force_eV_per_A": 0.013}, "run_times": ["structure search with the learned potential PET-MAD and D3 (70 atoms): 139 s on 16 vCPUs (AMD EPYC).", "r²SCAN+rVV10 relaxation of a slab in our DFT code, 7 runs (28 to 70 atoms): 38 to 161 s each on 16 vCPUs (AMD EPYC).", "r²SCAN+rVV10 single point of a slab in our DFT code, 7 runs (28 to 70 atoms): 42 to 374 s each on 16 vCPUs (AMD EPYC, Intel Xeon)."]}